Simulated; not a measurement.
{"formula": "MgAg12Zn6", "space_group": "R-3", "property": "Bader charges", "method": {"name": "r²SCAN, with Bader's analysis of the density", "program": "our DFT code", "known_error": "In our tests on over 100 crystals, our DFT code's and VASP's mean charges of an element differed by 0.01 e in the median, and by about 0.3 e at most, in perchlorates, where our DFT code's match a calculation with all the electrons."}, "notes": ["A Bader charge is not an oxidation state: in a salt it's usually smaller, and in an alloy it also counts how the atoms share the space.", "Our own script averages the atoms' charges, and gives any maximum of the density on a bond between two like atoms of a non-metal or metalloid to those atoms.", "Electrons between the atoms, as in an electride, count as an atom's unless the density has a maximum there."], "structure": {"cell": {"a": 12.4, "c": 6.965}, "sites": [["Mg", "3a", 0, 0, 0], ["Ag", "18f", 0.0103, 0.1394, 0.6638], ["Ag", "18f", 0.0654, 0.5625, 0.6711], ["Zn", "18f", 0.0325, 0.2793, 0.3251]], "relaxed_in": "r²SCAN", "starting_structure": "a calculated one from the Alexandria database"}, "values": {"mean_charges_e": {"Mg": 1.58, "Ag": -0.26, "Zn": 0.26}, "mean_basin_volumes_Å3": {"Mg": 6.0, "Ag": 18.3, "Zn": 13.9}}, "ground_state": {"method": "r²SCAN", "program": "our DFT code", "energy_above_hull_meV_per_atom": 20, "magnetic_order": "none"}, "run_times": {"this_property": ["Our DFT code, r²SCAN single point with Bader charges (19 atoms, 7×7×7 k-mesh): 40 s on 16 vCPUs (Intel Xeon)."]}}